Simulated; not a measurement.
{"formula": "SrNb2O6", "space_group": "P2_1/c", "property": "point defect", "of": {"defect": "Tb on Sr's site"}, "method": {"name": "r²SCAN supercell at one k-point, searched from several starting structures in PBEsol, corrected for its size, and set against HSE06's band edges, with the 4f electrons of Tb held in the core, as many as Tb³⁺ has", "program": "VASP 6.6.1, with our DFT code for the band edges and the permittivity, and pydefect 0.10.1 for the correction", "known_error": "This sort of defect wasn't checked systematically, but donors' levels deeper than 0.1 eV were 0.4 eV from measured ones on average, and anion vacancies' 0.6 eV; any level at which the 4f shell of Tb gains or loses an electron is missing, and so is any charge that needs one; formation energies were 0.5 eV off for Schottky and Frenkel pairs, nearly all in halides, and a like calculation of neutral oxygen vacancies was 0.8 eV off."}, "notes": ["Charges from +1 to −1 were calculated, in a supercell of 72 atoms whose images lie 9.5 Å apart. There, at one mean-value k-point, away from Γ, VASP relaxed eight defect structures with PBEsol, and then, with r²SCAN, the best at each charge that the defect held. A relaxation stops, often at its first step in the second functional, once it is predicted to gain under 4 meV more in the first or 8 meV in the second, and that gain is counted. One that runs out of steps may have up to 50 meV left. The size correction (after Kumagai and Oba) uses a static permittivity of 16 to 51 by axis.", "Only the nearest neighbours are listed, so longer bonds may be left out. In such a compound of Nb, HSE06's gap may be too wide as well as too narrow, and the levels' depths err with it. The edges' error also passes into the formation energies of charged states, and of those with a shallow or localised carrier.", "The remaining notes are on the crystal's structure and ground state.", "In a wide-gap oxide of Ti, V, Nb, Ta, Mo or W, the gap in r²SCAN is typically 0 to 15% below the measured edge of absorption, by our tests."], "caution": "Some of these results are doubtful; see the notes after them.", "structure": {"cell": {"a": 7.717, "b": 5.601, "c": 11.046, "beta": 90.32}, "sites": [["Sr", "4e", 0.2499, 0.0352, 0.0391], ["Nb", "4e", 0.0122, 0.5258, 0.144], ["Nb", "4e", 0.4765, 0.0336, 0.3573], ["O", "4e", 0.0336, 0.7187, 0.9743], ["O", "4e", 0.0483, 0.6373, 0.712], ["O", "4e", 0.2486, 0.1408, 0.3711], ["O", "4e", 0.2508, 0.0328, 0.6462], ["O", "4e", 0.4491, 0.6421, 0.7129], ["O", "4e", 0.4668, 0.7195, 0.9743]], "relaxed_in": "r²SCAN", "starting_structure": "a measured one from the Crystallography Open Database"}, "values": {"host_band_gap_eV": 4.53, "stable_charges": [1, 0], "further_charges_may_be_stable": true, "transition_levels": [{"charges": "+1/0", "above_valence_band_eV": null, "below_conduction_band_eV": null}], "formation_energy_with_fermi_level_at_valence_band_top_eV": {"+1": -3.69, "0": null}, "formation_energy_with_fermi_level_in_mid_gap_eV": -1.42, "growth_for_these_energies": {"favours_the_defect": "most", "chemical_potentials_from_elements_at_0_K_eV": {"Tb": -5.11, "Sr": -4.05}, "in_equilibrium_with": ["solid NbO₂ from the Materials Project", "solid TbNbO₄ from the Materials Project"]}, "unpaired_electrons_outside_4f_shells": {"+1": 0, "0": 1}}, "ground_state": {"method": "r²SCAN", "program": "our DFT code", "energy_above_hull_meV_per_atom": 0, "magnetic_order": "none"}, "notes_on_the_results": {"notes": ["Aligned by the mean electrostatic potential, HSE06's valence-band top lies 0.72 eV below r²SCAN's, and its conduction-band bottom 0.30 eV above r²SCAN's, whose gap is 3.51 eV with the supercell's settings. Unless it is said below, a deep level stays put while those edges move, so its depth changes by that edge's shift.", "It isn't known whether the defect can turn negative.", "At a charge of +1, it has 8 O at 2.37 to 2.47 Å, where Sr had 8 O at 2.54 to 2.69 Å. At a charge of 0 the defect has the localised electron. 36% of its orbital is on one Nb, with 36% in all on four more Nb nearby. The first Nb's 6 bonds to O, of 1.90 to 2.23 Å, change by between −0.05 and +0.09 Å.", "The following capture's numbers are only for information, and aren't settled, since the energy of one of its two charges isn't. At a charge of 0 the defect can capture a hole from the valence-band top, which frees 4.22 eV. The atoms then move, by 1.7 amu^½ Å in mass-weighted distance, and give 0.47 eV to phonons, so the emission peaks at 3.74 eV. Of that relaxation, 0.27 eV is the correction for the cell's size, mostly for the ions' polarisation beyond it. The motion and its forces are only those within the cell. By the forces that set off that motion, the phonons' mean energy is 75 meV, and so the Huang–Rhys factor is 6.3. That makes the band 0.44 eV wide at half its height in the cold, and 0.47 eV at 300 K. The two states' parabolas cross 7.4 eV up, which is the classical barrier to capture without light. Any error in HSE06's gap passes into these energies.", "The 4f electrons of Tb are held in the core, so any band edge, level or trapping that they would bring is left out. At a charge of −1 the extra electrons spread widely from each of the search's usual starting structures that settled in PBEsol, whose conduction band lies too low. So four distorted starting structures were relaxed again at a k-point where that band lies 0.07 eV higher. None gave a settled structure with those electrons localised in the gap. A DX centre isn't ruled out.", "At a charge of 0 the electron is loosely trapped. In our tests such ones came out up to 1.1 eV deeper than in HSE06, so that charge's energy and levels aren't settled.", "These numbers aren't settled, and are only for information. With the Fermi level at the valence-band top, the formation energy came out at 0.53 eV at a charge of 0. A localised carrier's energy is from an orbital of the distorted cell without it, and moves with its band edge from r²SCAN to HSE06. Counted from the valence-band top, the runs put the level (+1/0) at 4.22 eV.", "O₂ is taken as no richer than at 1000 K and 1 bar, and all else is at 0 K. With the Fermi level less than 3.69 eV above the valence-band top its energy is below zero, so it would form until it had pushed the Fermi level back."]}, "run_times": {"this_property": ["Our DFT code, r²SCAN single point, 2 runs (36 atoms): 22 s (24 k-points) and 54 s (90 k-points) on 4 vCPUs (Intel Xeon 6975P-C).", "Our DFT code, HSE06 single point (36 atoms, 18 k-points): 1.7 min on 16 vCPUs (AMD EPYC 9R45).", "Our DFT code, r²SCAN single point with band energies (36 atoms, 48 k-points, bands at 4 k-points): 35 s on 4 vCPUs (Intel Xeon 6975P-C).", "Our DFT code, r²SCAN DFPT Γ-point phonons, permittivity and Born charges with their ground state (36 atoms, 24 k-points, further k-points of its own for the field's response): 7 s on one H100 GPU.", "pydefect, finite-size charge corrections, 14 runs: 2 to 4 s each on 4 vCPUs (AMD EPYC), summing to 35 s.", "Its runs, timed or not, include those on the perfect crystal, and any on an element, but not those behind its hull of competing phases."]}}